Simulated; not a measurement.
{"conductor": "Ir (fcc)", "space_group": "Fm-3m (225)", "shape": "a free-standing wire along [111]", "atoms_in_the_bare_cut's_repeat": "Ir55", "nominal_diameter_nm_at_r²SCAN's_lattice": 1.22, "series": ["The wires of Ir (fcc) along [111]", "Conductors' bare wires of about 1.25 nm in diameter"], "about": "The ballistic conductance counts the channels that are open along the current, with the atoms at rest. It's the most that this perfect periodic structure could pass, with ideal contacts, and isn't a resistivity: a real line conducts far less once it's longer than a mean free path, and roughness can scatter its surface's states most.", "method": "Plane-wave PAW DFT in VASP, in r²SCAN, PBEsol and RPBE, at 450 eV, with the datasets Ir, about 11 Å of vacuum and no dipole correction. The structure is r²SCAN's, and in PBEsol and RPBE it's scaled evenly to that method's own bulk volume, without being relaxed again. The self-consistent run, which gives the work function, has a Gaussian smearing of 0.06 eV, and k-points that span 60 Å or more. In its fixed potential we took the bands and their slopes at 30 k-points in r²SCAN, on a mesh that is 3 times as fine near the Fermi level. Our own script then continued each level linearly across its cell of that mesh, found the chemical potential at 300 K, and averaged the number of open channels over the electrons' energies. The bulk's values are calculated likewise, along the same direction. The nominal diameter and cross-section are those of a cylinder that holds the conductor's atoms at the bulk's mean volume for an atom. The excess energy is at 0 K, over as much of the bulk crystal as its atoms make. 1 fΩ m² is 10⁻¹⁵ Ω m², and one quantum is 77.5 µS.", "structure_found_by": "Of the round cuts of about this diameter through the crystal, we took the one that breaks the fewest bonds for its girth, by a count of bonds and not by DFT. It keeps r²SCAN's bulk lattice along its axis, in the shortest repeat. PBEsol relaxed all its atoms, both as cut and from a shaken start with no symmetry. The shaken one ended no lower, to within 14 meV, so r²SCAN then relaxed the other. Longer repeats and other packings weren't searched, so it needn't be the lowest form, and a real wire might reconstruct or break up. r²SCAN's relaxation has 0.1 eV of smearing, and k-points that span 40 Å or more. With those it also tried a start with parallel moments and one with mixed signs. No moment of 0.1 μB stayed that lowers the cell by 3 meV, so the final runs start with no spin.", "tests": "Our sums gave free electrons' exact conductance within 1% in one, two and three dimensions, but they can miscount at a node or a small gap, usually upwards, unless the mesh there is very fine. Several metals' bulk conductances are within about 1% of those that a second code, our DFT code, gave by another method, and CoSi's and CuAl2's within 3%. A finer mesh moved most tested bulks' by at most about 1%. In six wires, of Cu, Ru, Mo, NiAl, CoSi and NbAs, a cutoff of 600 eV, 5 Å more vacuum or denser k-points in the self-consistent run moved r²SCAN's conductance by at most 1.3%, its excess energy by 0.2% and its work function by 0.09 eV (2%). Two other settings matter more. ", "lab_check": "The conductance hasn't been checked against measurements. The work functions missed our check, on 24 clean faces of ten elements, in films of 1.5 nm or more, against Derry, Kern and Worth's recommended values (as arXiv:1902.07811 quotes them). On average r²SCAN's were 0.28 eV (5.9%) off, PBEsol's 0.20 eV (4.2%) and RPBE's 0.41 eV (8.7%), mostly too low, where our mark was 5%. Their changes between faces were 38 to 43% off, against a mark of 35%, though about 89% had the right sign.", "results": {"r²SCAN": {"ballistic_conductance_along": {"[111]": {"in_quanta_of_2e2_over_h": 9.87, "per_area_of_the_cross_section_per_fOhm_m2": 0.649, "the_bulk's_per_fOhm_m2": 1.89, "over_the_bulk's": 0.344, "quanta_with_the_chemical_potential_shifted_by_eV": {"-0.2": 12.4, "-0.1": 9.42, "+0.1": 7.67, "+0.2": 8.91}, "conductivity_over_the_bulk's_if_all_states_had_one_lifetime": 0.0952}}, "density_of_states_at_the_chemical_potential_per_eV_and_atom_of_the_conductor": 1.16, "the_bulk's_density_of_states": 0.876, "work_function_eV": 4.94, "excess_energy_eV_per_atom": 0.944, "excess_energy_per_nominal_surface_J_m2": 3.24}, "PBEsol": {"lengths_scaled_by": 0.9951, "ballistic_conductance_along": {"[111]": {"in_quanta_of_2e2_over_h": 10.4, "per_area_of_the_cross_section_per_fOhm_m2": 0.691, "the_bulk's_per_fOhm_m2": 1.93, "over_the_bulk's": 0.359, "quanta_with_the_chemical_potential_shifted_by_eV": {"-0.2": 11.2, "-0.1": 10.6, "+0.1": 8.05, "+0.2": 8.9}, "conductivity_over_the_bulk's_if_all_states_had_one_lifetime": 0.105}}, "density_of_states_at_the_chemical_potential_per_eV_and_atom_of_the_conductor": 1.19, "the_bulk's_density_of_states": 0.895, "work_function_eV": 5.05, "excess_energy_eV_per_atom": 0.999, "excess_energy_per_nominal_surface_J_m2": 3.46}, "RPBE": {"lengths_scaled_by": 1.0091, "ballistic_conductance_along": {"[111]": {"in_quanta_of_2e2_over_h": 10.1, "per_area_of_the_cross_section_per_fOhm_m2": 0.655, "the_bulk's_per_fOhm_m2": 1.88, "over_the_bulk's": 0.349, "quanta_with_the_chemical_potential_shifted_by_eV": {"-0.2": 10.9, "-0.1": 10.6, "+0.1": 7.85, "+0.2": 9.33}, "conductivity_over_the_bulk's_if_all_states_had_one_lifetime": 0.099}}, "density_of_states_at_the_chemical_potential_per_eV_and_atom_of_the_conductor": 1.27, "the_bulk's_density_of_states": 0.967, "work_function_eV": 4.81, "excess_energy_eV_per_atom": 0.802, "excess_energy_per_nominal_surface_J_m2": 2.7}}, "agreement_on_the_conductance_per_area": {"[111]": {"range_across_methods_as_percent_of_their_mean": 6, "it_is": "below the bulk's in every method"}}, "inside_the_wire": {"about": "In r²SCAN. The shares of the conductance along [111] weigh each state by its projections on the atoms' spheres, which favour d orbitals.", "a_bond_joins_atoms_of_the_ideal_cut_within_A": 3.27, "percent_of_the_bulk's_bonds_lost": 22, "mean_change_in_a_bond's_length_percent": -1.5, "widest_distance_across_between_nuclei_A": 11.0, "percent_of_atoms_that_lost_a_bond": 65, "percent_of_the_conductance_on_those": 74}, "structure_in_r²SCAN": {"repeat_A": [[6.6725, 0.0, 0.0]], "currents'_directions": {"[111]": [1.0, 0.0, 0.0]}, "atoms_A": [["Ir", 0.0, 5.575, 9.656], ["Ir", 4.433, 6.352, 8.31], ["Ir", 2.24, 7.129, 9.656], ["Ir", 2.24, 4.798, 8.31], ["Ir", 4.433, 6.352, 11.002], ["Ir", 4.433, 4.021, 9.656], ["Ir", 2.24, 4.798, 11.002], ["Ir", 0.0, 7.867, 8.333], ["Ir", 0.0, 5.575, 7.01], ["Ir", 0.0, 7.867, 10.979], ["Ir", 0.0, 3.283, 8.333], ["Ir", 0.0, 5.575, 12.303], ["Ir", 0.0, 3.283, 10.979], ["Ir", 2.24, 7.143, 6.94], ["Ir", 4.433, 8.712, 9.656], ["Ir", 4.433, 4.007, 6.94], ["Ir", 2.24, 7.143, 12.373], ["Ir", 2.24, 2.438, 9.656], ["Ir", 4.433, 4.007, 12.373], ["Ir", 2.231, 2.454, 12.437], ["Ir", 4.442, 8.696, 6.875], ["Ir", 4.442, 6.423, 5.563], ["Ir", 2.231, 9.544, 8.344], ["Ir", 2.231, 4.727, 5.563], ["Ir", 2.231, 9.544, 10.968], ["Ir", 2.231, 2.454, 6.875], ["Ir", 4.442, 8.696, 12.437], ["Ir", 4.442, 1.606, 8.344], ["Ir", 4.442, 6.423, 13.749], ["Ir", 4.442, 1.606, 10.968], ["Ir", 2.231, 4.727, 13.749], ["Ir", -0.036, 7.904, 5.623], ["Ir", 0.036, 10.232, 9.656], ["Ir", 0.036, 3.246, 5.623], ["Ir", -0.036, 7.904, 13.69], ["Ir", -0.036, 0.918, 9.656], ["Ir", 0.036, 3.246, 13.69], ["Ir", 0.0, 10.134, 7.024], ["Ir", 0.0, 5.575, 4.392], ["Ir", 0.0, 10.133, 12.288], ["Ir", 0.0, 1.016, 7.024], ["Ir", 0.0, 5.575, 14.92], ["Ir", 0.0, 1.016, 12.288], ["Ir", 2.114, 9.391, 5.716], ["Ir", 2.114, 7.08, 4.381], ["Ir", 4.558, 4.07, 4.381], ["Ir", 2.114, 7.08, 14.931], ["Ir", 4.558, 4.07, 14.931], ["Ir", 4.558, 10.896, 8.322], ["Ir", 4.558, 10.896, 10.991], ["Ir", 2.114, 9.391, 13.597], ["Ir", 2.114, 0.254, 8.322], ["Ir", 2.114, 0.254, 10.991], ["Ir", 4.558, 1.759, 13.597], ["Ir", 4.558, 1.759, 5.716]]}, "run_times": ["r²SCAN relaxation of a bulk crystal, in VASP, 2 runs (1 atoms): 13 to 29 s each on 16 vCPUs (AMD EPYC).", "r²SCAN bands of a bulk crystal, in VASP (1 atoms): 200 s on 16 vCPUs (AMD EPYC).", "PBEsol relaxation of a bulk crystal, in VASP, 2 runs (1 atoms): 6 to 26 s each on 16 vCPUs (AMD EPYC).", "PBEsol bands of a bulk crystal, in VASP (1 atoms): 95 s on 16 vCPUs (AMD EPYC).", "RPBE relaxation of a bulk crystal, in VASP, 2 runs (1 atoms): 7 to 15 s each on 16 vCPUs (AMD EPYC).", "RPBE bands of a bulk crystal, in VASP (1 atoms): 379 s on 16 vCPUs (AMD EPYC).", "PBEsol relaxation of a wire, in VASP, 2 runs (55 atoms): 2,210 to 2,768 s each on 32 vCPUs (AMD EPYC).", "r²SCAN relaxation of a wire, in VASP (55 atoms): 1,595 s on 32 vCPUs (AMD EPYC).", "r²SCAN single point of a wire, in VASP, 2 runs (55 atoms): 6,676 to 8,514 s each on 32 vCPUs (AMD EPYC, Intel Xeon).", "r²SCAN bands of a wire, in VASP (55 atoms): 10,160 s on 32 vCPUs (AMD EPYC).", "r²SCAN single point of a bulk crystal, in VASP (1 atoms): 25 s on 16 vCPUs (AMD EPYC).", "PBEsol bands of a wire, in VASP (55 atoms): 8,411 s on 32 vCPUs (Intel Xeon).", "PBEsol single point of a bulk crystal, in VASP (1 atoms): 21 s on 16 vCPUs (Intel Xeon).", "RPBE bands of a wire, in VASP (55 atoms): 6,947 s on 32 vCPUs (AMD EPYC).", "RPBE single point of a bulk crystal, in VASP (1 atoms): 10 s on 16 vCPUs (AMD EPYC)."]}